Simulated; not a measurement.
{"material": "amorphous PTaO₅ on monolayer WSe₂", "family": "amorphous insulators on monolayer channels", "design": {"channel": "WSe2", "host": "P", "guest": "Ta", "share": 0.5, "nitrogen": 0}, "what": "one periodic stack of amorphous PTaO₅ and monolayer WSe₂, with two interfaces", "formula": "Ta18W12H8O94P18Se24", "method": "A stack is periodic, with one perfect trigonal prismatic sheet of 12 formula units between the two faces of a film of the insulator. The film was melted and quenched alone by the learned potential PET-MAD, with every mass set to 25 u, and four hydrogens on each face, which extra anions balance (two H₂O in an oxide). Restraints kept it within 21 Å, the anions apart, and each hydrogen on an anion near its face. That potential, with D3's dispersion, laid the sheet on the film and set the stack's height. Then r²SCAN+rVV10 relaxed its atoms for up to about eight steps at Γ, and r²SCAN at one other k-point lined up the sheet and the film's middle by the potentials at their atoms. The insulator's edges are medians over 6 cells of the glass alone, which PET-MAD quenched and r²SCAN relaxed. They are from PBE0 with 1/ε∞ of exact exchange, in one snapshot of PET-MAD's zero-point and 300 K vibrations. The sheet is cut from the 2H crystal, as r²SCAN+rVV10 relaxes that. Its edges are the free sheet's in HSE06, each moved as spin–orbit coupling moves r²SCAN's. The code is our DFT code, but for the crystal, the spin–orbit shifts and the glass's ε∞, which are VASP's.", "check_against_measurements": {"summary": "This method failed its check, against 20 barriers for holes by photoemission on MoS₂ and WS₂ of one or more layers. A change of insulator was 1.31 eV off (root mean square), where 0.5 was allowed and predicting no change gives 1.28. The values were 1.0 eV off, and the worst, one each of TiO₂ and ZnO, 2.5 eV. Three changes of channel on silica were 0.95 eV off, against 0.57. Six conduction edges by internal photoemission were from 0.4 eV too low to 1.4 eV too high. These figures are from before hydrogen was tethered to the anions in the melt. The channel's gap, which the barrier for electrons subtracts, is unchecked, as are the density, the permittivity and the bonds.", "properties": {}}, "caveats": ["The barriers rest on the dipoles of the film's faces, which the potential and the assumed amount of hydrogen set, and the standard errors leave that out. The potential feels no long-range field, and nothing keeps a film unpolarised. So a stack's barriers are for the film's middle, between faces whose own can differ by 2 eV. An insulator that is grown on a sheet may meet it quite differently, and its screening of the sheet's gap isn't included.", "A stack has a gap if r²SCAN gives it over 0.3 eV at its one k-point. The others are averaged in, and the mean is unsound if they are the majority.", "By our own rule, a cell is partly crystallised if its cations' strongest Bragg peak is over half a perfect crystal's. Glassy ones have 0.15 to 0.4 of it, and some lie between.", "The hybrid's gaps of these glasses can miss those of real films by about 2 eV either way. Silica's is 9.9 eV against a measured 8.9 (Afanas'ev and Stesmans, 2000).", "The quick quench leaves defects in some films, such as molecules of water, or silicon with under four anions."], "this_stack": {"electron_barrier_ev": 0.665, "hole_barrier_ev": 3.977, "r2scan_gap_at_one_k_point_ev": 0.673}, "mean_of_all_stacks": {"electron_barrier_ev": 0.126, "hole_barrier_ev": 4.515, "percent_with_a_gap": 87.5}, "partly_crystallised": false, "strongest_bragg_peak_of_the_cations": 0.225, "closest_pair_across_without_hydrogen": {"atoms": "Se–O", "angstrom": 3.01}, "hydrogens_on_no_anion": 0, "quench_ps": 14.4, "structure_from_learned_potential": {"lattice_angstrom": [[11.424, 0.0, 0.0], [-5.712, 9.894, 0.0], [0.0, 0.0, 28.126]], "sites_fractional": [["W", 0.1639, 0.6685, 0.0629], ["Se", 0.831, 0.3336, 0.0046], ["Se", 0.8301, 0.3324, 0.1226], ["W", 0.33, 0.0002, 0.0623], ["Se", 0.9968, 0.666, 0.0034], ["Se", 0.9983, 0.669, 0.1217], ["W", 0.1638, 0.1667, 0.0626], ["Se", 0.829, 0.8325, 0.0036], ["Se", 0.8311, 0.8339, 0.1221], ["W", 0.3316, 0.5002, 0.0637], ["Se", 0.9966, 0.1666, 0.004], ["Se", 0.9966, 0.1654, 0.1221], ["W", 0.4957, 0.8327, 0.0625], ["Se", 0.1645, 0.5004, 0.0053], ["Se", 0.1636, 0.5008, 0.1223], ["W", 0.4966, 0.3326, 0.0637], ["Se", 0.1637, 0.0004, 0.0027], ["Se", 0.1633, 0.9998, 0.1209], ["W", 0.6638, 0.6664, 0.0634], ["Se", 0.3315, 0.3341, 0.0043], ["Se", 0.3295, 0.3325, 0.1226], ["W", 0.8296, 0.9995, 0.0629], ["Se", 0.4972, 0.6655, 0.0041], ["Se", 0.4978, 0.6678, 0.1223], ["W", 0.6626, 0.166, 0.0631], ["Se", 0.33, 0.8333, 0.0031], ["Se", 0.3304, 0.8346, 0.1219], ["W", 0.8316, 0.5007, 0.0637], ["Se", 0.4975, 0.1678, 0.0037], ["Se", 0.4958, 0.1652, 0.1224], ["W", 0.9972, 0.8335, 0.0622], ["Se", 0.6643, 0.4989, 0.0051], ["Se", 0.6644, 0.5002, 0.1228], ["W", 0.9968, 0.3325, 0.0637], ["Se", 0.6633, 0.9999, 0.0036], ["Se", 0.6617, 0.9987, 0.1213], ["O", 0.6979, 0.1782, 0.6412], ["O", 0.7473, 0.0667, 0.7907], ["Ta", 0.2948, 0.3448, 0.3141], ["Ta", 0.0187, 0.838, 0.8071], ["O", 0.7346, 0.3969, 0.7944], ["P", 0.6993, 0.8359, 0.3298], ["P", 0.4575, 0.9917, 0.2975], ["O", 0.1706, 0.9888, 0.2272], ["O", 0.1571, 0.0303, 0.7949], ["P", 0.7639, 0.1614, 0.688], ["O", 0.8207, 0.2571, 0.4819], ["O", 0.032, 0.8358, 0.8683], ["O", 0.8203, 0.8166, 0.3383], ["O", 0.7986, 0.0555, 0.2093], ["O", 0.1817, 0.1769, 0.2745], ["P", 0.1581, 0.1015, 0.4093], ["O", 0.3651, 0.4698, 0.3643], ["Ta", 0.9542, 0.1949, 0.4645], ["O", 0.6657, 0.2953, 0.3256], ["O", 0.379, 0.9004, 0.4425], ["O", 0.1569, 0.7206, 0.2787], ["O", 0.084, 0.3805, 0.9016], ["O", 0.7071, 0.9499, 0.3598], ["O", 0.8422, 0.278, 0.8522], ["O", 0.8976, 0.3605, 0.5954], ["O", 0.7152, 0.8789, 0.2747], ["O", 0.3514, 0.5259, 0.4547], ["O", 0.1223, 0.3664, 0.3115], ["Ta", 0.4591, 0.6263, 0.404], ["O", 0.3558, 0.7071, 0.3789], ["O", 0.9697, 0.7638, 0.7006], ["Ta", 0.1487, 0.2011, 0.7621], ["Ta", 0.669, 0.128, 0.512], ["O", 0.8204, 0.7102, 0.6361], ["O", 0.7094, 0.2199, 0.7259], ["O", 0.8917, 0.6423, 0.7925], ["O", 0.1165, 0.5586, 0.3515], ["O", 0.1153, 0.2673, 0.8197], ["Ta", 0.3721, 0.1537, 0.8137], ["O", 0.494, 0.2565, 0.3889], ["Ta", 0.449, 0.0882, 0.4204], ["O", 0.9578, 0.9925, 0.2459], ["O", 0.4053, 0.0461, 0.2604], ["O", 0.0067, 0.9693, 0.6495], ["O", 0.271, 0.0777, 0.4291], ["O", 0.6595, 0.2502, 0.5634], ["O", 0.0809, 0.3763, 0.4747], ["O", 0.1675, 0.7794, 0.7909], ["P", 0.5736, 0.3393, 0.345], ["O", 0.8705, 0.1215, 0.2966], ["O", 0.9319, 0.6496, 0.3122], ["O", 0.5297, 0.1519, 0.4787], ["O", 0.1916, 0.598, 0.7442], ["Ta", 0.7862, 0.9365, 0.7547], ["Ta", 0.0271, 0.3663, 0.8374], ["O", 0.4443, 0.3196, 0.8431], ["P", 0.8238, 0.0128, 0.5398], ["O", 0.6226, 0.1147, 0.3973], ["O", 0.3504, 0.4605, 0.8915], ["O", 0.1343, 0.5646, 0.8301], ["O", 0.4053, 0.8362, 0.2925], ["O", 0.3076, 0.0439, 0.8679], ["O", 0.7231, 0.0176, 0.6974], ["P", 0.4345, 0.832, 0.4764], ["O", 0.9583, 0.3507, 0.7725], ["O", 0.9875, 0.6025, 0.6173], ["O", 0.6313, 0.5654, 0.9001], ["O", 0.9162, 0.2539, 0.6833], ["O", 0.1109, 0.4834, 0.6431], ["O", 0.3306, 0.2325, 0.7586], ["O", 0.3534, 0.4579, 0.2622], ["Ta", 0.7244, 0.218, 0.7948], ["O", 0.6948, 0.458, 0.4514], ["Ta", 0.2369, 0.5118, 0.5077], ["O", 0.7979, 0.8368, 0.7026], ["O", 0.7502, 0.0811, 0.5664], ["O", 0.8002, 0.8837, 0.5577], ["O", 0.1372, 0.7952, 0.3754], ["P", 0.7065, 0.5544, 0.4154], ["Ta", 0.0587, 0.4279, 0.7097], ["O", 0.2934, 0.4477, 0.5516], ["P", 0.9085, 0.8383, 0.6685], ["O", 0.7666, 0.0193, 0.4869], ["O", 0.5862, 0.7957, 0.7663], ["O", 0.0371, 0.9592, 0.3984], ["O", 0.3664, 0.7485, 0.803], ["Ta", 0.2562, 0.7564, 0.3416], ["O", 0.7293, 0.5302, 0.7241], ["O", 0.1047, 0.1599, 0.4467], ["P", 0.4793, 0.703, 0.8017], ["O", 0.994, 0.4772, 0.2751], ["P", 0.0371, 0.4304, 0.3223], ["O", 0.408, 0.5501, 0.7925], ["P", 0.7495, 0.5319, 0.7785], ["O", 0.0784, 0.937, 0.3086], ["P", 0.0351, 0.5054, 0.6014], ["P", 0.0027, 0.6242, 0.2695], ["O", 0.9712, 0.1304, 0.5295], ["Ta", 0.9747, 0.7974, 0.3596], ["O", 0.9725, 0.0781, 0.7435], ["P", 0.1001, 0.0262, 0.2662], ["P", 0.8341, 0.0235, 0.2554], ["O", 0.951, 0.6292, 0.2225], ["O", 0.8665, 0.8698, 0.7982], ["O", 0.9035, 0.3361, 0.3462], ["O", 0.3856, 0.9773, 0.3486], ["O", 0.6109, 0.0606, 0.3018], ["O", 0.1076, 0.5393, 0.5556], ["O", 0.169, 0.3434, 0.7232], ["O", 0.6559, 0.4913, 0.3626], ["O", 0.5681, 0.7083, 0.3378], ["O", 0.7286, 0.4106, 0.6339], ["O", 0.9474, 0.5079, 0.705], ["O", 0.4634, 0.3332, 0.3114], ["O", 0.6248, 0.6281, 0.4224], ["O", 0.3164, 0.7135, 0.5014], ["O", 0.5313, 0.1394, 0.8041], ["O", 0.8812, 0.1576, 0.4029], ["O", 0.2083, 0.1928, 0.366], ["P", 0.7442, 0.3039, 0.6072], ["O", 0.5195, 0.9364, 0.5141], ["Ta", 0.7564, 0.1457, 0.3526], ["Ta", 0.4983, 0.511, 0.8529], ["O", 0.5407, 0.7138, 0.851], ["O", 0.644, 0.5539, 0.8032], ["P", 0.2088, 0.6734, 0.7909], ["O", 0.3304, 0.6521, 0.2215], ["O", 0.8555, 0.6689, 0.4051], ["O", 0.5207, 0.7889, 0.4482], ["Ta", 0.858, 0.5829, 0.6701], ["H", 0.3417, 0.5277, 0.2451], ["H", 0.263, 0.0057, 0.2389], ["H", 0.3903, 0.7304, 0.2408], ["H", 0.2441, 0.6464, 0.2272], ["H", 0.256, 0.4253, 0.9001], ["H", 0.081, 0.4014, 0.935], ["H", 0.2172, 0.9741, 0.8777], ["H", 0.7246, 0.6353, 0.8974]]}, "structure_after_r2scan": {"lattice_angstrom": [[11.424, 0.0, 0.0], [-5.712, 9.894, 0.0], [0.0, 0.0, 28.126]], "sites_fractional": [["W", 0.1441, 0.6685, 0.0588], ["Se", 0.8112, 0.3324, 0.9994], ["Se", 0.8106, 0.3322, 0.1187], ["W", 0.3114, 0.9997, 0.0583], ["Se", 0.9773, 0.6653, 0.9988], ["Se", 0.9776, 0.6681, 0.1178], ["W", 0.1442, 0.1665, 0.0583], ["Se", 0.8105, 0.8322, 0.9984], ["Se", 0.8117, 0.8329, 0.1176], ["W", 0.3133, 0.4995, 0.059], ["Se", 0.9772, 0.1659, 0.9991], ["Se", 0.9771, 0.1646, 0.1182], ["W", 0.4773, 0.8323, 0.0585], ["Se", 0.1448, 0.5002, 0.0014], ["Se", 0.1445, 0.5, 0.1179], ["W", 0.4772, 0.3318, 0.0589], ["Se", 0.1452, 0.0004, 0.9987], ["Se", 0.1434, 0.999, 0.1171], ["W", 0.6449, 0.666, 0.0583], ["Se", 0.3117, 0.3328, 0.9992], ["Se", 0.3106, 0.332, 0.1184], ["W", 0.8108, 0.9991, 0.0583], ["Se", 0.4781, 0.6661, 0.9992], ["Se", 0.48, 0.6669, 0.118], ["W", 0.6443, 0.1661, 0.0587], ["Se", 0.3111, 0.8331, 0.999], ["Se", 0.3113, 0.8338, 0.1183], ["W", 0.8122, 0.4993, 0.0589], ["Se", 0.478, 0.1664, 0.9991], ["Se", 0.4773, 0.1653, 0.1183], ["W", 0.9774, 0.8325, 0.0576], ["Se", 0.6446, 0.4975, 0.9999], ["Se", 0.6449, 0.4995, 0.1181], ["W", 0.9761, 0.3308, 0.0592], ["Se", 0.6437, 0.9993, 0.9991], ["Se", 0.6441, 0.9989, 0.1178], ["O", 0.6927, 0.199, 0.6418], ["O", 0.7358, 0.0639, 0.7893], ["Ta", 0.277, 0.3311, 0.32], ["Ta", 0.0146, 0.8363, 0.7924], ["O", 0.7192, 0.3954, 0.7924], ["P", 0.6998, 0.8089, 0.3316], ["P", 0.4658, 0.9807, 0.3045], ["O", 0.1749, 0.9829, 0.2302], ["O", 0.1177, 0.0123, 0.7668], ["P", 0.7595, 0.174, 0.6869], ["O", 0.8346, 0.2526, 0.4813], ["O", 0.0605, 0.8744, 0.8539], ["O", 0.8215, 0.7907, 0.3385], ["O", 0.7934, 0.0377, 0.2139], ["O", 0.1718, 0.1646, 0.2791], ["P", 0.1583, 0.0824, 0.4142], ["O", 0.3597, 0.4514, 0.3726], ["Ta", 0.9733, 0.1892, 0.4712], ["O", 0.662, 0.3163, 0.3041], ["O", 0.3885, 0.8945, 0.4458], ["O", 0.1677, 0.6944, 0.2838], ["O", 0.0971, 0.3922, 0.8979], ["O", 0.7115, 0.9194, 0.365], ["O", 0.8536, 0.2861, 0.8497], ["O", 0.9012, 0.3696, 0.595], ["O", 0.712, 0.8579, 0.278], ["O", 0.3725, 0.5225, 0.4628], ["O", 0.1036, 0.3403, 0.3259], ["Ta", 0.466, 0.6106, 0.4075], ["O", 0.3537, 0.6837, 0.3841], ["O", 0.9733, 0.7769, 0.7113], ["Ta", 0.14, 0.1904, 0.7582], ["Ta", 0.6797, 0.1344, 0.5118], ["O", 0.8821, 0.7512, 0.6357], ["O", 0.7108, 0.2295, 0.7274], ["O", 0.8819, 0.6387, 0.7951], ["O", 0.1044, 0.5416, 0.3604], ["O", 0.117, 0.2649, 0.8158], ["Ta", 0.4105, 0.2016, 0.8252], ["O", 0.5138, 0.2326, 0.3793], ["Ta", 0.4601, 0.0811, 0.4201], ["O", 0.9551, 0.9715, 0.2489], ["O", 0.4095, 0.0331, 0.2685], ["O", 0.0565, 0.0015, 0.6654], ["O", 0.2813, 0.0687, 0.4296], ["O", 0.6678, 0.267, 0.5608], ["O", 0.0996, 0.3717, 0.4757], ["O", 0.159, 0.7727, 0.7816], ["P", 0.5721, 0.3336, 0.3362], ["O", 0.8723, 0.0964, 0.302], ["O", 0.9423, 0.6425, 0.3113], ["O", 0.5386, 0.1519, 0.4792], ["O", 0.204, 0.598, 0.7402], ["Ta", 0.7772, 0.9409, 0.7495], ["Ta", 0.0388, 0.3715, 0.835], ["O", 0.4868, 0.3613, 0.8584], ["P", 0.8412, 0.035, 0.5514], ["O", 0.6367, 0.0943, 0.4046], ["O", 0.3712, 0.5005, 0.8916], ["O", 0.1413, 0.5699, 0.8257], ["O", 0.417, 0.8259, 0.2989], ["O", 0.2763, 0.0752, 0.8597], ["O", 0.7156, 0.0283, 0.6932], ["P", 0.4517, 0.8306, 0.4779], ["O", 0.9684, 0.361, 0.7692], ["O", 0.0019, 0.613, 0.6163], ["O", 0.6606, 0.6248, 0.8964], ["O", 0.9119, 0.2646, 0.6805], ["O", 0.1167, 0.4846, 0.6412], ["O", 0.3344, 0.2408, 0.7734], ["O", 0.3257, 0.4528, 0.2719], ["Ta", 0.7271, 0.221, 0.7968], ["O", 0.6933, 0.4316, 0.4482], ["Ta", 0.2499, 0.5122, 0.511], ["O", 0.8138, 0.8655, 0.6944], ["O", 0.7575, 0.1013, 0.5709], ["O", 0.8247, 0.918, 0.5776], ["O", 0.1428, 0.7827, 0.378], ["P", 0.7076, 0.5339, 0.4141], ["Ta", 0.0672, 0.4266, 0.7082], ["O", 0.2983, 0.45, 0.5579], ["P", 0.9417, 0.8663, 0.6739], ["O", 0.79, 0.0197, 0.4967], ["O", 0.5762, 0.7991, 0.7566], ["O", 0.0394, 0.939, 0.4032], ["O", 0.3671, 0.7626, 0.7986], ["Ta", 0.261, 0.7392, 0.346], ["O", 0.7371, 0.5386, 0.7212], ["O", 0.109, 0.1332, 0.4563], ["P", 0.4817, 0.7193, 0.7971], ["O", 0.9882, 0.4545, 0.2831], ["P", 0.0233, 0.4118, 0.3325], ["O", 0.4106, 0.565, 0.7946], ["P", 0.743, 0.533, 0.7763], ["O", 0.084, 0.9278, 0.3122], ["P", 0.0423, 0.5105, 0.6002], ["P", 0.0131, 0.6049, 0.2718], ["O", 0.9876, 0.1546, 0.5407], ["Ta", 0.9807, 0.7812, 0.3609], ["O", 0.9538, 0.1001, 0.7453], ["P", 0.0998, 0.0144, 0.2691], ["P", 0.8324, 0.0033, 0.2586], ["O", 0.978, 0.6121, 0.2225], ["O", 0.8544, 0.8642, 0.7886], ["O", 0.8848, 0.3129, 0.3537], ["O", 0.3911, 0.9589, 0.3556], ["O", 0.6187, 0.0577, 0.3121], ["O", 0.1109, 0.5405, 0.5537], ["O", 0.1705, 0.3374, 0.7169], ["O", 0.648, 0.4779, 0.362], ["O", 0.5666, 0.6838, 0.3402], ["O", 0.7421, 0.4354, 0.631], ["O", 0.965, 0.5269, 0.7033], ["O", 0.4434, 0.3235, 0.3141], ["O", 0.6335, 0.6136, 0.4255], ["O", 0.3386, 0.714, 0.506], ["O", 0.5448, 0.1463, 0.8158], ["O", 0.9, 0.1363, 0.4091], ["O", 0.1969, 0.1774, 0.3724], ["P", 0.7486, 0.3209, 0.6054], ["O", 0.5416, 0.9393, 0.514], ["Ta", 0.7701, 0.1137, 0.3611], ["Ta", 0.5206, 0.5488, 0.8539], ["O", 0.5586, 0.7503, 0.844], ["O", 0.6338, 0.5576, 0.7967], ["P", 0.2107, 0.6755, 0.7856], ["O", 0.3434, 0.6474, 0.2214], ["O", 0.8584, 0.6454, 0.4043], ["O", 0.5331, 0.7842, 0.4486], ["Ta", 0.8757, 0.5978, 0.67], ["H", 0.3322, 0.5265, 0.2502], ["H", 0.2646, 0.9969, 0.2424], ["H", 0.3899, 0.7248, 0.2427], ["H", 0.2554, 0.639, 0.2172], ["H", 0.2754, 0.449, 0.8988], ["H", 0.1, 0.4246, 0.9309], ["H", 0.1631, 0.9722, 0.8568], ["H", 0.724, 0.7018, 0.9148]]}, "definitions": "The barrier for holes is the channel's valence edge less the insulator's, and that for electrons is the insulator's conduction edge less the channel's. By our own rule, the glass's valence edge passes over one filled level for every 20 anions, which in oxides usually puts it 0.2 to 0.7 eV under the highest, and with nitrogen can put it further. Its conduction edge passes over up to as many empty levels that are spread over fewer than ten atoms.", "run_times": ["r²SCAN and HSE06 on the channel in our DFT code, 2 runs (3 to 12 atoms): 24 to 45 s each on 16 vCPUs (AMD EPYC, Intel Xeon).", "melt, quench and vibrations of the glass with PET-MAD, 6 runs (105 atoms): 805 to 1,474 s each on 4 vCPUs (AMD EPYC, Intel Xeon).", "r²SCAN relaxation of the glass in our DFT code, 6 runs (105 atoms): 225 to 546 s each on 16 vCPUs (AMD EPYC, Intel Xeon).", "levels of the glass in our DFT code, once with HSE06 and twice with dielectric-dependent PBE0, 6 runs (105 atoms): 241 to 330 s each on 16 vCPUs (AMD EPYC).", "melt and quench of the film with PET-MAD, 16 runs (138 atoms): 1,509 to 2,746 s each on 4 vCPUs (AMD EPYC).", "relaxation of the sheet on the film with PET-MAD and D3, 16 runs (174 atoms): 357 to 805 s each on 4 vCPUs (AMD EPYC, Intel Xeon).", "r²SCAN+rVV10 relaxation of the stack in our DFT code, 16 runs (174 atoms): 94 to 498 s each on 16 vCPUs (AMD EPYC, Intel Xeon)."]}